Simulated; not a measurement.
{"case": "B in place of Si at the interface of Er₃Si₅(0001) on Si(111)", "method": "The results below are calculated by density functional theory, and not measured. Each follows the name of its functional. The learned potential PET-MAD relaxed 220 starting structures. From its lowest and displacements of the best, r²SCAN in our DFT code (PAW, 500 eV, Gaussian smearing of 0.1 eV) relaxed 24 to 0.02 eV/Å on a shifted 3×2 k-mesh, and gave the listed sites' values on 6×4. The slab has a dipole correction. Its two ends are held, at the distance that PET-MAD's relaxation or else the clean cell gave, unless r²SCAN's stress across it was over 0.3 GPa and so reset that. HSE06, also in our DFT code, ran on the whole cell at r²SCAN's structures. Its value is its difference from r²SCAN on 2×1, added to r²SCAN's. Band edges are the bulk crystal's in the same functional, placed in the cell by the potential at its atoms. For the lower density, only each region's lowest site, and any undistorted rival of a distorted one, were relaxed again by r²SCAN in a wider cell, with spin where they had it and values on 3×3. The meshes leave a change of under about 0.03 eV between the densities unresolved. Er is trivalent, with its 4f shell in the core, and PET-MAD was given Y in its place. A site has spin only where a moment is given. Nothing has spin–orbit coupling.", "check_against_measurements": "This method failed its check against measurements: r²SCAN missed 14 segregation and partition energies at silicides and germanides by 0.46 eV (root mean square), against 0.28 eV for guessing zero, though nearly all of those rest on one study each and about half weren't at equilibrium. Its shifts at the lowest site missed 22 measured changes in the effective barrier, mostly at unknown densities of dopant, by 0.26 eV, against 0.29 eV for guessing no change, and had the right sign for only 11 of the 15 that were 0.1 eV or more. No measurement tested the segregation energy from the semiconductor's interior, which site is lowest, the barriers themselves, or any value in HSE06 or at the lower density.", "numerical_checks": "In 24 cases at contacts, r²SCAN single points in VASP came within 0.08 eV of our DFT code's for one segregation energy each and any shift, and a finer k-mesh moved those by up to 0.04 eV. A longer search found no lower site for that energy but for a form of Se in Si that only a dense sheet can take. A slab thinner by a fifth moved four dopants' energies at one contact by up to 0.07 eV from the semiconductor's interior and 0.13 eV from the metal's.", "limits": "This is one ordered interface at 0 K, with one dopant atom in each cell. It has no steps, dislocations, vacancies, clusters or second phases, which can dominate a real sample, and nothing tests whether so much of the dopant would dissolve.", "interface": "Calculated figures here are r²SCAN's, unless another method is named. Er₃Si₅ (AlB₂ type with ordered vacancies, space group P-62m, with a = 6.52 and c = 4.12 Å before straining) is laid with its (0001) face on Si(111), and its [−1 0 1 0] direction along the semiconductor's [1 0 −1]. The semiconductor has r²SCAN's own lattice, and the contact is strained to fit it, by +2.2% both along that direction and across it. This orientation was picked because it fits a small cell, and needn't be the one in which a real film grows. The Si ends in a plane of 6 Si. The next plane has 6 Er, and the one over it 10 Si. The bonds from the semiconductor to the contact, up to 1.2 times the sum of the covalent radii, are 24 Si–Er of 2.98 to 3.06 Å. The slab has 29 Å of the semiconductor under 14 Å of the contact. The contact's far face is held on the strained crystal's sites, and is bare. Hydrogen closes every bond of the semiconductor's far face. The learned potential PET-MAD searched over where each crystal ends and how the two lie, with single atoms of Er and Si added or removed, and r²SCAN relaxed 4 of its lowest structures. The lowest of those was taken. Short anneals with that potential then found no lower arrangement of the same atoms. Er has its 4f shell in the core, and in that search the learned potential treated it as yttrium. The search may have missed a lower structure, and kept only abrupt ones, so any mixing or further reaction of the two crystals is left out. The structure wasn't compared with a measured one.", "definitions": "The segregation energy is that of the cell with B on the lowest site found at the interface, less that with it on the lowest found in one side's interior, both in place of Si. It is negative where the dopant prefers the interface, which reaches from about 4.5 Å under the boundary to 4.0 Å over it. The boundary is the height at which Si, below, meets Er₃Si₅. The energies in sites count from that lowest site at the interface. Every cell is neutral and has one dopant, so in an interior too the dopants form a sheet. Its carriers can pass to the other side, 1 to 2 nm away, so that reference isn't a bulk crystal's at a set Fermi level. The shift is the doped cell's barrier for electrons less the clean cell's, from the electrostatic potential at the deep atoms of each side, so that it includes any band bending in the first 1 to 2 nm. The barrier for holes changes by as much the other way. A barrier lies between the Fermi level and a band edge of bulk Si, and is negative where the Fermi level is in that band. B was also tried in place of Er or as an interstitial, with DFT only where the potential put that near the lowest. Sites that replace different atoms are compared at the chemical potentials that the crystals Si and Er₃Si₅ set.", "warnings": ["HSE06 had a coarse k-mesh here, on which other contacts' shifts were up to about 0.1 eV off.", "Some of these results are doubtful; see the notes after them."], "dopant_density_in_1e14_per_cm2": 1.3, "segregation_energy_eV": {"from the interior of Si": {"r2SCAN": -0.5, "HSE06": -0.64}, "from the interior of Er₃Si₅": {"r2SCAN": 0.05, "HSE06": -0.02}}, "electron_barrier_shift_eV": {"r2SCAN": 0.53, "HSE06": 0.59}, "lowest_site_at_the_interface": {"relaxed_in": "r2SCAN", "place": "the third atomic layer of Si", "sort": "in place of Si", "height_over_the_boundary_A": -4.3, "neighbours": "4 Si at 2.07 to 2.09 Å", "replaces_atom": 104}, "partition_energy_eV": {"inside Er₃Si₅ less inside Si": {"r2SCAN": -0.55, "HSE06": -0.61}}, "barriers_eV": {"r2SCAN": {"clean": {"for electrons": 0.1, "for holes": 0.68}, "doped": {"for electrons": 0.63, "for holes": 0.15}}, "HSE06": {"clean": {"for electrons": 0.18, "for holes": 0.97}, "doped": {"for electrons": 0.77, "for holes": 0.38}}}, "at_a_lower_density_in_r2SCAN": {"dopant_density_in_1e14_per_cm2": 0.65, "segregation_energy_eV": {"from the interior of Si": -0.41, "from the interior of Er₃Si₅": -0.06}, "electron_barrier_shift_eV": 0.27, "neighbours_at_the_interface": "4 Si at 2.08 Å"}, "over_all_sorts_of_site_in_r2SCAN": {"lowest_sort": {"at the interface": "as an interstitial", "inside Si": "in place of Si", "inside Er₃Si₅": "in place of Si"}, "segregation_energy_eV": {"from the interior of Si": -0.68, "from the interior of Er₃Si₅": -0.13}, "electron_barrier_shift_eV": -0.04}, "sites": [{"relaxed_in": "r2SCAN", "place": "the interior of Si", "sort": "in place of Si", "height_over_the_boundary_A": -14.5, "neighbours": "4 Si at 2.08 to 2.09 Å", "replaces_atom": 52, "counts_as_the_interface": false, "energy_eV": {"r2SCAN": 0.5, "HSE06": 0.64}, "raises_the_upper_ends_levels_against_the_lowers_by_eV": {"r2SCAN": -0.75}}, {"relaxed_in": "r2SCAN", "place": "the sixth atomic layer of Si", "sort": "in place of Si", "height_over_the_boundary_A": -8.2, "neighbours": "4 Si at 2.08 to 2.09 Å", "replaces_atom": 56, "counts_as_the_interface": false, "energy_eV": {"r2SCAN": 0.27}, "raises_the_upper_ends_levels_against_the_lowers_by_eV": {"r2SCAN": -0.68}}, {"relaxed_in": "r2SCAN", "place": "the third atomic layer of Si", "sort": "in place of Si", "height_over_the_boundary_A": -4.3, "neighbours": "4 Si at 2.07 to 2.09 Å", "replaces_atom": 104, "counts_as_the_interface": true, "energy_eV": {"r2SCAN": 0.0, "HSE06": 0.0}, "electron_barrier_shift_eV": {"r2SCAN": 0.53, "HSE06": 0.59}}, {"relaxed_in": "r2SCAN", "place": "the second atomic layer of Si", "sort": "in place of Si", "height_over_the_boundary_A": -1.8, "neighbours": "4 Si at 2.07 to 2.16 Å and 1 Er at 2.77 Å", "replaces_atom": 105, "counts_as_the_interface": true, "energy_eV": {"r2SCAN": 0.14}, "electron_barrier_shift_eV": {"r2SCAN": 0.25}}, {"relaxed_in": "r2SCAN", "place": "the first atomic layer of Si", "sort": "in place of Si", "height_over_the_boundary_A": -1.1, "neighbours": "3 Si at 2.10 to 2.12 Å and 3 Er at 2.90 to 3.00 Å", "replaces_atom": 110, "counts_as_the_interface": true, "energy_eV": {"r2SCAN": 0.45}, "electron_barrier_shift_eV": {"r2SCAN": 0.16}}, {"relaxed_in": "r2SCAN", "place": "the second atomic layer of Er₃Si₅", "sort": "in place of Si", "height_over_the_boundary_A": 2.9, "neighbours": "3 Si at 2.14 to 2.15 Å and 6 Er at 2.82 to 3.02 Å", "replaces_atom": 133, "counts_as_the_interface": true, "energy_eV": {"r2SCAN": 0.12, "HSE06": 0.19}, "electron_barrier_shift_eV": {"r2SCAN": -0.02, "HSE06": -0.02}}, {"relaxed_in": "r2SCAN", "place": "the interface", "sort": "as an interstitial", "height_over_the_boundary_A": 2.9, "neighbours": "3 Si at 2.07 to 2.08 Å and 6 Er at 2.85 to 3.08 Å", "counts_as_the_interface": true, "energy_eV": {"r2SCAN": -0.19, "HSE06": -0.09}, "electron_barrier_shift_eV": {"r2SCAN": -0.04, "HSE06": -0.03}}, {"relaxed_in": "r2SCAN", "place": "the second atomic layer of Er₃Si₅", "sort": "in place of Si", "height_over_the_boundary_A": 3.1, "neighbours": "2 Si at 2.03 Å and 6 Er at 2.77 to 2.97 Å", "replaces_atom": 132, "moved_off_that_site_A": 0.5, "counts_as_the_interface": true, "energy_eV": {"r2SCAN": 0.45}, "electron_barrier_shift_eV": {"r2SCAN": -0.02}}, {"relaxed_in": "r2SCAN", "place": "the interior of Er₃Si₅", "sort": "in place of Si", "height_over_the_boundary_A": 7.0, "neighbours": "3 Si at 2.13 to 2.14 Å and 6 Er at 2.90 to 2.95 Å", "replaces_atom": 152, "counts_as_the_interface": false, "energy_eV": {"r2SCAN": -0.05, "HSE06": 0.02}}, {"relaxed_in": "r2SCAN", "place": "the interior of Er₃Si₅", "sort": "as an interstitial", "height_over_the_boundary_A": 7.1, "neighbours": "3 Si at 2.06 Å and 6 Er at 2.98 to 3.01 Å", "counts_as_the_interface": false, "energy_eV": {"r2SCAN": 0.1}}], "change_in_an_electrons_potential_energy": {"about": "In r²SCAN, with the dopant on that lowest site: the median over the other atoms in slices of 4 Å, against the deep atoms of Si.", "height_over_the_boundary_A": [-30, -27, -23, -18, -14, -10, -6, -1, 2, 6, 10, 14], "eV": [0.0, 0.0, 0.0, 0.0, 0.01, 0.02, -0.02, -0.29, -0.53, -0.54, -0.53, -0.52]}, "structures": {"about": "Cartesian positions in Å, both relaxed in r²SCAN. The doped one has the lowest site at the interface, and began from PET-MAD's relaxed structure. Atoms count from 1.", "cell": [[0.0, 6.6678, 0.0], [-11.5489, 0.0, 0.0], [0.0, 0.0, 59.832]], "boundary_z": 38.17, "held_atoms": [1, 2, 8, 9, 15, 16, 22, 23, 29, 30, 36, 37, 43, 44, 45, 46, 47, 48, 162, 163, 164, 165, 166, 167, 168, 169, 183, 184, 185, 186, 187, 188, 189, 190], "clean": ["Si -1.924 3.334 7.995", "Si 0.001 4.446 8.755", "Si 0.000 4.446 11.109", "Si -9.624 5.557 11.896", "Si -9.624 5.557 14.252", "Si -7.699 0.000 15.038", "Si -7.699 0.000 17.395", "Si -3.849 0.000 7.995", "Si -1.924 1.112 8.755", "Si -1.924 1.112 11.109", "Si 0.000 2.223 11.896", "Si 0.000 2.223 14.252", "Si -9.624 3.334 15.038", "Si -9.624 3.333 17.395", "Si -9.623 3.334 7.995", "Si -7.699 4.446 8.755", "Si -7.699 4.446 11.109", "Si -5.774 5.557 11.896", "Si -5.774 5.557 14.252", "Si -3.849 0.000 15.038", "Si -3.849 0.000 17.395", "Si 0.001 0.000 7.995", "Si -9.623 1.112 8.755", "Si -9.624 1.112 11.109", "Si -7.699 2.223 11.896", "Si -7.699 2.223 14.252", "Si -5.774 3.334 15.038", "Si -5.774 3.333 17.395", "Si -5.774 3.334 7.995", "Si -3.849 4.446 8.755", "Si -3.849 4.446 11.109", "Si -1.924 5.557 11.896", "Si -1.924 5.557 14.252", "Si 0.000 0.000 15.038", "Si 0.000 0.000 17.395", "Si -7.699 0.000 7.995", "Si -5.774 1.112 8.755", "Si -5.774 1.112 11.109", "Si -3.849 2.223 11.896", "Si -3.849 2.223 14.252", "Si -1.925 3.334 15.038", "Si -1.925 3.333 17.395", "H -1.925 3.335 6.500", "H -3.849 0.000 6.500", "H -9.623 3.334 6.500", "H 0.000 0.001 6.500", "H -5.774 3.334 6.500", "H -7.699 0.000 6.500", "Si -5.774 1.110 18.181", "Si -5.774 1.111 20.538", "Si -3.850 2.221 21.324", "Si -3.850 2.221 23.681", "Si -1.925 3.332 24.467", "Si -1.925 3.333 26.825", "Si 0.000 4.443 27.610", "Si 0.000 4.443 29.968", "Si -9.625 5.554 30.754", "Si -7.699 4.444 18.181", "Si -7.699 4.444 20.538", "Si -5.774 5.555 21.324", "Si -5.775 5.555 23.681", "Si -3.850 -0.002 24.467", "Si -3.850 -0.002 26.825", "Si -1.925 1.110 27.611", "Si -1.925 1.110 29.968", "Si 0.000 2.220 30.754", "Si -1.925 1.111 18.181", "Si -1.925 1.111 20.538", "Si 0.000 2.221 21.324", "Si 0.000 2.221 23.682", "Si -9.624 3.332 24.467", "Si -9.624 3.332 26.825", "Si -7.700 4.444 27.610", "Si -7.700 4.444 29.968", "Si -5.775 5.554 30.754", "Si -3.850 4.444 18.181", "Si -3.850 4.444 20.538", "Si -1.925 5.555 21.324", "Si -1.925 5.555 23.681", "Si 0.000 -0.002 24.467", "Si 0.000 -0.002 26.825", "Si -9.624 1.109 27.611", "Si -9.624 1.109 29.968", "Si -7.700 2.221 30.752", "Si -9.624 1.110 18.181", "Si -9.624 1.111 20.538", "Si -7.699 2.221 21.324", "Si -7.699 2.221 23.681", "Si -5.775 3.332 24.467", "Si -5.775 3.332 26.825", "Si -3.850 4.443 27.610", "Si -3.850 4.443 29.968", "Si -1.925 5.554 30.752", "Si 0.000 4.444 18.181", "Si 0.000 4.444 20.538", "Si -9.624 5.555 21.324", "Si -9.624 5.555 23.682", "Si -7.699 -0.001 24.467", "Si -7.699 -0.001 26.825", "Si -5.775 1.109 27.611", "Si -5.775 1.109 29.968", "Si -3.850 2.220 30.754", "Si -9.625 5.554 33.113", "Si -7.700 -0.002 33.888", "Si -7.700 0.003 36.228", "Si -5.781 1.114 37.136", "Si 0.000 2.220 33.113", "Si -9.624 3.330 33.888", "Si -9.623 3.334 36.231", "Si -7.700 4.441 37.131", "Si -5.775 5.554 33.113", "Si -3.849 6.664 33.888", "Si -3.849 6.668 36.231", "Si -1.926 1.107 37.131", "Si -7.700 2.220 33.110", "Si -5.776 3.330 33.888", "Si -5.777 3.334 36.231", "Si -3.844 4.448 37.136", "Si -1.925 5.554 33.110", "Si -0.002 6.664 33.888", "Si -0.002 6.668 36.231", "Si -9.619 1.114 37.136", "Si -3.850 2.220 33.113", "Si -1.925 3.332 33.888", "Si -1.926 3.336 36.228", "Si -0.007 4.448 37.136", "Er -11.511 0.023 39.209", "Er -3.890 0.024 39.209", "Er -1.926 3.289 39.208", "Si -9.347 1.273 41.216", "Si -6.054 1.273 41.216", "Si -1.926 0.789 41.214", "Si -3.851 2.220 41.129", "Si -0.001 2.220 41.129", "Er -11.434 0.065 43.206", "Er -3.966 0.065 43.206", "Er -1.926 3.200 43.209", "Er -5.736 3.358 39.209", "Er -9.664 3.357 39.209", "Er -7.700 6.623 39.208", "Si -3.572 4.607 41.216", "Si -0.280 4.607 41.216", "Si -7.700 4.123 41.214", "Si -9.625 5.554 41.129", "Si -5.775 5.554 41.129", "Er -5.660 3.399 43.206", "Er -9.741 3.399 43.206", "Er -7.700 6.534 43.209", "Si -9.352 1.268 45.236", "Si -6.048 1.268 45.236", "Si -1.926 0.802 45.242", "Si -3.853 2.220 45.224", "Si 0.001 2.220 45.224", "Er -11.441 0.059 47.251", "Er -3.960 0.059 47.251", "Er -1.926 3.209 47.247", "Si -9.345 1.273 49.281", "Si -6.056 1.273 49.281", "Si -1.926 0.784 49.284", "Si -3.853 2.217 49.299", "Si 0.000 2.217 49.299", "Er -11.448 0.056 51.309", "Er -3.954 0.056 51.309", "Er -1.926 3.212 51.309", "Si -9.344 1.270 53.332", "Si -6.057 1.270 53.332", "Si -1.926 0.783 53.332", "Si -3.851 2.219 53.332", "Si -0.002 2.219 53.332", "Si -3.578 4.602 45.236", "Si -0.274 4.602 45.236", "Si -7.701 4.136 45.242", "Si -9.627 5.554 45.224", "Si -5.773 5.553 45.224", "Er -5.667 3.393 47.251", "Er -9.734 3.393 47.251", "Er -7.701 6.543 47.247", "Si -3.571 4.607 49.281", "Si -0.282 4.607 49.281", "Si -7.701 4.118 49.284", "Si -9.627 5.551 49.299", "Si -5.774 5.551 49.299", "Er -5.673 3.390 51.309", "Er -9.728 3.390 51.309", "Er -7.701 6.546 51.309", "Si -3.570 4.604 53.332", "Si -0.283 4.604 53.332", "Si -7.701 4.117 53.332", "Si -9.626 5.553 53.332", "Si -5.776 5.553 53.332"], "doped": ["Si -1.924 3.334 8.087", "Si 0.001 4.446 8.847", "Si 0.001 4.445 11.203", "Si -9.623 5.556 11.992", "Si -9.622 5.555 14.350", "Si -7.698 -0.001 15.138", "Si -7.697 -0.002 17.497", "Si -3.849 0.000 8.087", "Si -1.924 1.112 8.847", "Si -1.924 1.111 11.203", "Si 0.001 2.222 11.991", "Si 0.002 2.221 14.349", "Si -9.622 3.332 15.136", "Si -9.622 3.332 17.495", "Si -9.623 3.334 8.087", "Si -7.699 4.446 8.847", "Si -7.698 4.445 11.203", "Si -5.773 5.556 11.991", "Si -5.773 5.555 14.350", "Si -3.848 -0.002 15.137", "Si -3.848 -0.002 17.496", "Si 0.001 0.000 8.087", "Si -9.623 1.112 8.847", "Si -9.623 1.111 11.203", "Si -7.698 2.222 11.991", "Si -7.698 2.221 14.349", "Si -5.773 3.332 15.136", "Si -5.772 3.332 17.495", "Si -5.774 3.334 8.087", "Si -3.849 4.446 8.847", "Si -3.848 4.445 11.203", "Si -1.923 5.556 11.991", "Si -1.923 5.555 14.349", "Si 0.002 -0.001 15.137", "Si 0.002 -0.002 17.496", "Si -7.699 0.000 8.087", "Si -5.774 1.112 8.847", "Si -5.773 1.111 11.203", "Si -3.848 2.222 11.991", "Si -3.848 2.221 14.349", "Si -1.923 3.332 15.136", "Si -1.923 3.332 17.495", "H -1.924 3.335 6.592", "H -3.849 0.000 6.592", "H -9.623 3.334 6.592", "H 0.000 0.001 6.592", "H -5.774 3.334 6.592", "H -7.699 0.000 6.592", "Si -5.772 1.109 18.284", "Si -5.771 1.109 20.643", "Si -3.846 2.220 21.431", "Si -3.845 2.221 23.791", "Si -1.922 3.334 24.585", "Si -1.922 3.340 26.948", "Si 0.013 4.446 27.731", "Si 0.027 4.451 30.095", "Si -9.591 5.561 30.902", "Si -7.697 4.442 18.283", "Si -7.697 4.441 20.641", "Si -5.772 5.553 21.427", "Si -5.772 5.551 23.785", "Si -3.847 -0.005 24.572", "Si -3.849 -0.004 26.929", "Si -1.922 1.109 27.709", "Si -1.922 1.111 30.064", "Si 0.013 2.215 30.835", "Si -1.923 1.109 18.283", "Si -1.923 1.109 20.642", "Si 0.001 2.220 21.431", "Si 0.000 2.221 23.791", "Si -9.622 3.330 24.574", "Si -9.620 3.328 26.932", "Si -7.697 4.428 27.732", "Si -7.697 4.420 30.096", "Si -5.802 5.562 30.902", "Si -3.848 4.442 18.282", "Si -3.847 4.442 20.641", "Si -1.923 5.553 21.428", "Si -1.922 5.553 23.786", "Si 0.003 -0.005 24.572", "Si 0.005 -0.004 26.929", "Si -9.618 1.103 27.712", "Si -9.607 1.097 30.066", "Si -7.697 2.191 30.903", "Si -9.622 1.109 18.284", "Si -9.623 1.109 20.643", "Si -7.697 2.218 21.431", "Si -7.697 2.216 23.790", "Si -5.772 3.330 24.574", "Si -5.774 3.328 26.932", "Si -3.858 4.446 27.731", "Si -3.872 4.452 30.095", "Si -1.922 5.551 30.836", "Si 0.002 4.442 18.282", "Si 0.002 4.442 20.640", "Si -9.622 5.553 21.427", "Si -9.622 5.551 23.785", "Si -7.697 -0.009 24.575", "Si -7.697 -0.016 26.934", "Si -5.775 1.103 27.712", "Si -5.787 1.097 30.066", "Si -3.858 2.215 30.836", "Si -9.388 5.641 33.271", "B -7.697 -0.015 33.947", "Si -7.697 -0.012 36.019", "Si -5.820 1.079 37.112", "Si 0.038 2.235 33.190", "Si -9.539 3.332 33.904", "Si -9.615 3.313 36.242", "Si -7.697 4.473 37.103", "Si -6.005 5.642 33.270", "Si -3.924 6.647 33.915", "Si -3.847 6.665 36.253", "Si -1.922 1.102 37.155", "Si -7.697 1.960 33.276", "Si -5.853 3.333 33.905", "Si -5.778 3.314 36.242", "Si -3.847 4.439 37.154", "Si -1.923 5.572 33.187", "Si 0.079 6.647 33.914", "Si 0.003 6.665 36.252", "Si -9.573 1.079 37.111", "Si -3.883 2.235 33.190", "Si -1.922 3.329 33.915", "Si -1.922 3.334 36.253", "Si 0.002 4.438 37.154", "Er -11.478 0.028 39.199", "Er -3.915 0.028 39.199", "Er -1.922 3.267 39.210", "Si -9.337 1.265 41.210", "Si -6.057 1.264 41.210", "Si -1.922 0.796 41.219", "Si -3.852 2.216 41.128", "Si 0.007 2.216 41.128", "Er -11.429 0.063 43.206", "Er -3.966 0.062 43.207", "Er -1.923 3.200 43.207", "Er -5.728 3.356 39.187", "Er -9.667 3.356 39.187", "Er -7.697 6.591 39.163", "Si -3.578 4.600 41.219", "Si -0.267 4.600 41.218", "Si -7.698 4.113 41.216", "Si -9.614 5.548 41.123", "Si -5.781 5.547 41.123", "Er -5.661 3.394 43.208", "Er -9.735 3.394 43.208", "Er -7.698 6.529 43.212", "Si -9.356 1.263 45.239", "Si -6.040 1.262 45.238", "Si -1.924 0.804 45.243", "Si -3.850 2.218 45.221", "Si 0.002 2.218 45.220", "Er -11.440 0.058 47.251", "Er -3.957 0.058 47.251", "Er -1.924 3.207 47.248", "Si -9.344 1.273 49.283", "Si -6.055 1.273 49.282", "Si -1.925 0.782 49.288", "Si -3.852 2.216 49.296", "Si 0.001 2.216 49.296", "Er -11.448 0.056 51.309", "Er -3.954 0.056 51.309", "Er -1.926 3.212 51.309", "Si -9.344 1.270 53.332", "Si -6.057 1.270 53.332", "Si -1.926 0.783 53.332", "Si -3.851 2.219 53.332", "Si -0.001 2.219 53.332", "Si -3.578 4.599 45.238", "Si -0.270 4.599 45.238", "Si -7.698 4.139 45.247", "Si -9.626 5.550 45.221", "Si -5.770 5.550 45.222", "Er -5.666 3.392 47.252", "Er -9.732 3.392 47.252", "Er -7.699 6.541 47.247", "Si -3.570 4.607 49.283", "Si -0.281 4.607 49.282", "Si -7.700 4.116 49.288", "Si -9.626 5.550 49.296", "Si -5.774 5.550 49.296", "Er -5.673 3.390 51.309", "Er -9.728 3.390 51.309", "Er -7.701 6.546 51.309", "Si -3.570 4.604 53.332", "Si -0.283 4.604 53.332", "Si -7.701 4.117 53.332", "Si -9.626 5.553 53.332", "Si -5.776 5.553 53.332"]}, "notes_on_the_results": {"warnings": ["At the interface r²SCAN puts B 0.19 eV lower as an interstitial, so the main values aren't those of its lowest site.", "In r²SCAN a site about halfway to the interior of Si differs from the like site there by −0.23 eV, so that reference depends on its depth or its neighbours.", "2 of the relaxed structures had rearranged the cell in a way that also lowers the clean one, and were set aside. So the clean structure isn't the lowest of its composition."]}, "run_times": ["r²SCAN relaxation in our DFT code, 27 runs (190 to 191 atoms): 178 to 365 s each on 16 vCPUs (AMD EPYC).", "search of the dopant's sites with the learned potential PET-MAD (190 atoms): 890 s on 16 vCPUs (AMD EPYC).", "r²SCAN single point in our DFT code, 21 runs (2 to 191 atoms): 3 to 658 s each on 16 vCPUs (AMD EPYC).", "HSE06 single point in our DFT code, 6 runs (190 to 191 atoms): 830 to 4,200 s each on 60 vCPUs (AMD EPYC, Intel Xeon).", "HSE06 single point in our DFT code (2 atoms): 7 s on 16 vCPUs (AMD EPYC).", "r²SCAN relaxation in our DFT code, 4 runs (380 atoms): 333 to 368 s each on 32 vCPUs (AMD EPYC).", "r²SCAN single point in our DFT code, 4 runs (380 atoms): 301 to 549 s each on 32 vCPUs (AMD EPYC).", "r²SCAN band edges of a bulk crystal in our DFT code, 2 runs (2 atoms): 5 s each on 16 vCPUs (AMD EPYC).", "HSE06 band edges of a bulk crystal in our DFT code (2 atoms): 7 s on 16 vCPUs (AMD EPYC)."]}